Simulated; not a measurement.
{"formula": "BaTi6O11", "space_group": "Cmc2_1", "property": "orbital make-up of the electronic states", "method": {"name": "r²SCAN+U (U = 1.4 eV on Ti), with Löwdin's projections of the states", "program": "our DFT code", "known_error": "In our tests on eleven compounds of Cr to Ni, VASP's U, which acts on other orbitals than our DFT code's, gave the d states 1 to 9 points more of the valence edge, in one made the lowest empty state another band's, and moved the d states' centre up by up to 0.4 eV and the anion's p down by up to 0.6 in the five where those were compared, while another choice of orbitals often changes a share by 10 to 60% of itself."}, "notes": ["Our DFT code projects the states on free atoms' orbitals, made orthogonal by Löwdin's method, and our own script averages over energy, so counts and shares are approximate.", "A shell's centre is the mean energy of the middle 80% of its filled states, over all its element's atoms, and its marks are the means around their 10% and 90% points. Its count includes its share of the bonds, so a formally empty shell has one too.", "What a shell has below the lowest energy that is counted, as in the 2s bands of N, O and F, is left out, so its count can be short.", "Energies are from the valence-band top, and states are counted down to −12 eV, or −17 for Ba 5p. A shell may have gaps between its marks, so its centre is a mean and needn't be a level. Weight in a distant band can pull a mark far out, and the centre too.", "The U lowers the filled states of the shell that it acts on and raises the empty ones, so these figures depend on its size.", "The shares of the highest filled and the lowest empty state are means over any states that are degenerate with them. Those within 0.3 eV can differ, since a flatter band nearby can outweigh that state.", "The rest of the states lies in shells that aren't named, such as most elements' outer s, or in no orbital, as between the atoms. Most metals' empty p shells aren't projected on, so their neighbours' counts and shares take in part of that weight.", "The empty d shell of Ba is projected on for the shares, and not for the counts.", "The d shell of Ba is wide enough to take in part of the neighbours' states, so its weight in the filled states can be too high.", "These states are calculated without spin–orbit coupling, which would split Ba 5p.", "The remaining notes are on the crystal's structure and ground state.", "r²SCAN+U can choose the wrong magnetic order, or give one to a crystal that really has none.", "A U can give moments to a compound with one d electron that really has none, as it does the metal SrVO₃, and VO₂, whose ions really pair."], "caution": "The crystal's structure or ground state is in some doubt; see the notes after the results.", "values": {"filled_shells": {"Ba 5p": {"electrons_per_atom": 5.9, "centre_eV": -13.17, "lower_mark_eV": -13.3, "upper_mark_eV": -12.4}, "Ti 3d": {"electrons_per_atom": 2.1, "centre_eV": -4.38, "lower_mark_eV": -6.8, "upper_mark_eV": -0.3}, "O 2p": {"electrons_per_atom": 5.0, "centre_eV": -5.07, "lower_mark_eV": -6.7, "upper_mark_eV": -3.5}}, "shares_within_0.3_eV_of_the_valence_band_top_percent": {"Ti 3d": 82, "O 2p": 16, "the rest": 2}, "shares_within_0.3_eV_of_the_conduction_band_bottom_percent": {"Ti 3d": 89, "O 2p": 8, "Ba 5d": 1, "the rest": 2}, "shares_of_the_highest_filled_state_percent": {"Ti 3d": 79, "O 2p": 19, "the rest": 2}, "shares_of_the_lowest_empty_state_percent": {"Ti 3d": 92, "O 2p": 4, "Ba 5d": 2, "the rest": 1}}, "structure": {"cell": {"a": 11.847, "b": 10.112, "c": 14.194}, "sites": [["Ba", "4a", 0, 0.0724, -0.0043], ["Ba", "4a", 0, 0.4052, 0.1708], ["Ti", "4a", 0, 0.2672, 0.5764], ["Ti", "4a", 0, 0.4097, 0.9107], ["Ti", "8b", 0.1279, 0.1762, 0.7572], ["Ti", "8b", 0.1243, 0.3166, 0.3943], ["Ti", "8b", 0.233, 0.0645, 0.2285], ["Ti", "8b", 0.2423, 0.2525, 0.0749], ["Ti", "8b", 0.2446, 0.4313, 0.9264], ["O", "4a", 0, 0.1298, 0.6745], ["O", "4a", 0, 0.2488, 0.8381], ["O", "4a", 0, 0.2592, 0.3253], ["O", "4a", 0, 0.4109, 0.4817], ["O", "8b", 0.1304, 0.1683, 0.498], ["O", "8b", 0.1241, 0.3371, 1.0016], ["O", "8b", 0.1297, 0.4981, 0.3318], ["O", "8b", 0.1364, 0.1514, 0.1491], ["O", "8b", 0.1373, 0.3407, 0.6605], ["O", "8b", 0.1446, 0.0133, 0.8294], ["O", "8b", 0.2512, 0.1047, 0.6681], ["O", "8b", 0.2432, 0.3984, 0.4844], ["O", "8b", 0.2514, 0.2178, 0.3253]], "relaxed_in": "r²SCAN+U (U = 1.4 eV on Ti)", "starting_structure": "a calculated one from the Materials Project"}, "ground_state": {"method": "r²SCAN+U", "program": "our DFT code", "energy_above_hull_meV_per_atom": 24, "magnetic_order": "antiferromagnetic"}, "notes_on_the_results": {"notes": ["The highest energy at which Ba 5p holds most of the states is −13.05 eV, and the next band begins 5.45 eV above that.", "The remaining notes are on the crystal's structure and ground state.", "The electrons with a U may settle in several states, and this is the lowest that a search found in this cell."]}, "run_times": {"this_property": ["Our DFT code, r²SCAN+U single point with density of states, 2 runs (72 atoms, 48 k-points, 256-point k-mesh for the density of states, spin-polarised): 35 to 58 min each on 16 vCPUs.", "Of these, the runs added for the analysis of the shells (methods run: r²SCAN+U) used 15 vCPU-hours.", "Of these, the runs added for the analysis of the band edges (methods run: r²SCAN+U) used 9.2 vCPU-hours.", "A calculation may also rest on runs that weren't added for it."]}}